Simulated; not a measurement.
{"formula": "Sr2BN2Br", "space_group": "R-3m", "property": "spin–orbit splittings at the band edges", "method": {"name": "r²SCAN with spin–orbit coupling", "program": "dft", "known_error": "In our tests on 11 semiconductors with no atom heavier than tellurium, r²SCAN's split-off energies were typically 5% under the measured ones (in Carrier and Wei, arXiv:cond-mat/0403409), while its gaps are usually too narrow, and its spin splittings have had only one test against measurement (Sakano et al., arXiv:1205.3005)."}, "notes": ["The bands, and so the gap, were made self-consistent with spin–orbit coupling, with no atom moved.", "The crystal has an inversion, which with time reversal keeps every level twofold, so no band's spins are split.", "Coordinates of k are in the reciprocal axes of the conventional cell.", "The remaining notes are on the crystal's structure and ground state.", "The gap in r²SCAN is typically 20 to 30% too narrow, by our tests."], "values": {"r²SCAN_gap_without_the_coupling_eV": 2.84, "r²SCAN_gap_with_the_coupling_eV": 2.84, "valence_top_at": "zone-boundary point k = (0.5, 0, 0.5)", "conduction_bottom_at": "Γ", "valence_spin_splitting_meV": 0, "valence_spin_splitting_coefficient_α_eV_Å": 0, "conduction_spin_splitting_meV": 0, "conduction_spin_splitting_coefficient_α_eV_Å": 0}, "structure": {"cell": {"a": 4.121, "c": 26.585}, "sites": [["Sr", "6c", 0, 0, 0.252], ["B", "3a", 0, 0, 0], ["N", "6c", 0, 0, 0.0505], ["Br", "3b", 0, 0, 0.5]], "relaxed_in": "r²SCAN", "starting_structure": "a calculated one from the Materials Project"}, "ground_state": {"method": "r²SCAN", "program": "dft", "energy_above_hull_meV_per_atom": 0, "magnetic_order": "none"}, "notes_on_the_results": {"notes": ["Without the coupling, neither edge is a threefold level that lies clear of the other bands, so no split-off energy is given."]}, "run_times": {"this_property": ["r²SCAN+SOC single point with band energies (6 atoms, 100 k-points, with a search for the band edges over many further k-points): 7 s on 16 vCPUs (AMD EPYC)."]}}